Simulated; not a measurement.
{"series": "Permittivity and gap: perovskite SrTiO₃ with 1 M for Sr and 1 Na for Sr in 8 formula units, in the lowest arrangement found, stress-free", "what_changes": "M", "about": "These values are gathered from the members' own records, and the series may have further members that aren't given here. A pair of members is compared in the methods that have both. The methods disagree on it if two put it in opposite orders, each by more than any stated margin, and it's otherwise too close to tell if one is within that margin. Signs are counted likewise. A percentage is null where the mean size is within the margin. Agreement between methods doesn't show that they're right.", "quantities": [{"quantity": "1000 over the mean static permittivity"}, {"quantity": "the permittivity between fields of ±1 MV/cm along the most polarisable axis", "methods_and_checks": ["DFT in VASP at 0 K, in small ordered cells, from structures that the learned potential PET-MAD proposed. Each functional has its own relaxations. Of the checks against measurements that bear on such cells, r²SCAN+rVV10 passed none and missed 1, as the members' records say. A doped cell is one arrangement in one shape of cell, either of which can decide the sign of a change."], "agreement": {"margin": 6.1, "all methods": {"on_each_pair's_order": {"agree": 1, "disagree": 0}}}}, {"quantity": "the gap, in eV", "methods_and_checks": ["DFT in VASP at 0 K, in small ordered cells, from structures that the learned potential PET-MAD proposed. Each functional has its own relaxations, but for the hybrids and any G₀W₀, which are on the r²SCAN+rVV10 structures. Of the checks against measurements that bear on such cells, HSE06 passed 1 and missed none, as the members' records say. A doped cell is one arrangement in one shape of cell, either of which can decide the sign of a change."], "agreement": {"margin": 0.02, "all methods": {"on_each_pair's_order": {"agree": 0, "disagree": 1}}}}]}